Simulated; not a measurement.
{"property": "binding energies and charge levels of a defect pair", "host": "hafnon, HfSiO₄", "formula": "HfSiO4", "space_group": "I4_1/amd", "defect": "F on a site of O next to N on a site of O", "symbol": "F_O–N_O", "method": "The defects' values and the gaps are calculated by DFT, and not measured. The main ones are the hybrid HSE06's, with PBE0's and r²SCAN's beside them where those were obtained. The program is the DFT code, a plane-wave PAW code, at 420 eV, with one mean-value k-point in each supercell. In every functional the cell is held at r²SCAN's lattice, and the host's sites and the distances between them are r²SCAN's. At each charge r²SCAN relaxed many starts in the small cell (sites, bonds made or broken, spins and random moves), and the best of those in the main cell. HSE06 then relaxed the best few at the charges that might be stable, with further starts where a carrier might settle on one atom. PBE0, whose gap is wider, relaxed HSE06's lowest states again. Charged cells have Kumagai and Oba's correction (Phys. Rev. B 89, 195205), by our own code, with the static permittivity. Band edges are the perfect crystal's in the same functional, a hybrid's from a coarse mesh plus r²SCAN's change to a fine one, and they aren't shifted to the measured gap. As a check of the size, r²SCAN's lowest structures were relaxed again in the large cell. There is no spin–orbit coupling, dispersion term or vibrational energy. Each run's spin is collinear and fixed. Open shells with no net spin were tried only on dangling bonds in a covalent crystal, or where some moments had turned over by themselves. Holes on separate anions were mostly tried only with parallel spins, so their net spin is undecided.", "known_error": "Against 60 measured levels of pairs, most of them in Si and none a deep one in an oxide, this method's HSE06 missed by 0.09 eV on average and by at most 0.42, so close levels or spins may be in the wrong order, and 14 of the 60 came out metastable or at or beyond a band's edge. Against 18 measured binding energies HSE06 missed by 0.21 eV on average and by at most 0.74, nearly always binding too strongly. Other functionals' values weren't checked against measurements. Levels in wide-gap oxides and nitrides are probably less sure, since they move with the share of exact exchange. The large cell moved about 95% of r²SCAN's levels and bindings by 0.09 eV or less, though it tends to move a layered host's further. Searching 61 defects again, with three times the random moves, found a lower state in HSE06 for 5 of them, by 0.2 to 0.5 eV, and at 7 of 183 stable charges.", "definitions": "The two parts are nearest neighbours of their kinds of site, and an interstitial lies beside its partner or on an atom beside it. A binding energy is the separate parts' energy less the pair's, so it's positive where they attract. At a fixed charge the parts share it in the cheapest way that their counted states allow, which may leave a hole (h⁺) or an electron (e⁻) to the crystal. At a given Fermi level each has its own stable charge, and electrons come and go at that level. A neutral defect is the lowest of its neutral state and its charged ones with their carriers given to the crystal, at the band's edge or self-trapped. Each charge has the lowest sites, shape and spin that were found for it, so a level may join states on unlike sites. Levels are thermodynamic. Stable charges, structures and unlabelled values are HSE06's. A level at or just beyond an edge is of a localised state, and may lie inside the real gap, above all where HSE06's is too narrow. Another functional's values are for the same charges, from its own valence band, and may lie outside its own gap. They're left out where no such state was obtained in it, or its lowest isn't counted. A state isn't counted if a carrier has over 30% of its weight spread on the far half of the atoms, so shallow, hydrogen-like levels are missing, and such a donor or acceptor shows as charged across the gap. Nor is one in which the host breaks down at an extreme charge, by joining its anions with more holes than the parts bring or by further atoms leaving their sites, though most that have a milder charge's shape do count, as do most pairs with v_O at +2. Such states weren't searched in full. A state's energy is its cell's less the perfect cell's, with its electrons exchanged at the valence band's top and no reservoir for its atoms. Its nearest atoms are in Å from its middle. An atom's moment is the spin in its share of the cell, which can be a neighbour's dangling bond's. A small v is a vacancy.", "notes_with_values_in_HSE06_unless_they_name_another_method": ["Some of these results are doubtful; see the notes after them."], "band_gap_eV": {"HSE06": 7.24, "PBE0": 8.02, "r2SCAN": 6.0}, "binding_energies": {"at_fixed_charge": [{"reaction": "F_O(+1) + N_O(+4) → F_O–N_O(+5)", "doubt": "Undecided, since in HSE06 it would move by -0.4 eV with the rearranged states that aren't counted.", "binding_eV": {"HSE06": -1.43, "PBE0": -1.44, "r2SCAN": -1.41, "r2SCAN_in_the_large_cell": -1.46}}, {"reaction": "F_O(+1) + N_O(+2) → F_O–N_O(+3)", "binding_eV": {"HSE06": -0.51, "PBE0": -0.51, "r2SCAN": -0.5, "r2SCAN_in_the_large_cell": -0.51}}, {"reaction": "F_O(+1) + N_O(+1) → F_O–N_O(+2)", "binding_eV": {"HSE06": -0.13, "PBE0": -0.13, "r2SCAN": -0.24, "r2SCAN_in_the_large_cell": -0.25}}, {"reaction": "F_O(+1) + N_O(0) → F_O–N_O(+1)", "binding_eV": {"HSE06": 0.23, "PBE0": 0.23, "r2SCAN": 0.22, "r2SCAN_in_the_large_cell": 0.22}}, {"reaction": "F_O(+1) + N_O(-1) → F_O–N_O(0)", "binding_eV": {"HSE06": 0.7, "PBE0": 0.7, "r2SCAN": 0.68, "r2SCAN_in_the_large_cell": 0.68}}, {"reaction": "F_O(-1) + N_O(-1) → F_O–N_O(-2)", "binding_eV": {"HSE06": -0.19, "PBE0": -0.19, "r2SCAN": -0.18, "r2SCAN_in_the_large_cell": -0.17}}], "by_fermi_level_in_HSE06": [{"fermi_level": "the valence band's top", "reaction": "F_O(+1) + N_O(+5) + e⁻ → F_O–N_O(+5)", "doubt": "Undecided, since in HSE06 it would move by +0.6 eV with the rearranged states that aren't counted.", "binding_eV": {"HSE06": -2.38}}, {"fermi_level": "mid-gap", "reaction": "F_O(+1) + N_O(-1) → F_O–N_O(0)", "binding_eV": {"HSE06": 0.7}}, {"fermi_level": "the conduction band's bottom", "reaction": "F_O(-1) + N_O(-1) → F_O–N_O(-2)", "binding_eV": {"HSE06": -0.19}}], "between_neutral_defects_in_HSE06": {"binding_eV": {"HSE06": 4.31}, "with_their_carriers_in_the_crystal": []}, "further_apart_in_r2SCAN": {"charge": 0, "about": "Some pairings beyond nearest neighbours, on the nearest pair's kinds of site, each relaxed once at its spin, with no search. A negative energy means that it's bound more strongly.", "pairings": [{"sites_apart_Å": 3.36, "energy_above_the_nearest_pair_eV": {"r2SCAN": 0.41}}, {"sites_apart_Å": 4.03, "energy_above_the_nearest_pair_eV": {"r2SCAN": 0.25}}, {"sites_apart_Å": 4.14, "energy_above_the_nearest_pair_eV": {"r2SCAN": 0.43}}, {"sites_apart_Å": 4.19, "energy_above_the_nearest_pair_eV": {"r2SCAN": 0.21}}, {"sites_apart_Å": 4.53, "energy_above_the_nearest_pair_eV": {"r2SCAN": 0.43}}, {"sites_apart_Å": 4.9, "energy_above_the_nearest_pair_eV": {"r2SCAN": 0.38}}, {"sites_apart_Å": 4.91, "energy_above_the_nearest_pair_eV": {"r2SCAN": 0.39}}]}}, "stable_charges_in_HSE06": [5, 3, 2, 1, 0, -2], "charge_transition_levels": [{"transition": "(+5/+3)", "above_valence_band_eV": {"HSE06": 0.48, "PBE0": 0.86, "r2SCAN": -0.45, "r2SCAN_in_the_large_cell": -0.46}, "below_conduction_band_in_HSE06_eV": 6.76}, {"transition": "(+3/+2)", "above_valence_band_eV": {"HSE06": 0.74, "PBE0": 1.13, "r2SCAN": -0.11, "r2SCAN_in_the_large_cell": -0.11}, "below_conduction_band_in_HSE06_eV": 6.5}, {"transition": "(+2/+1)", "above_valence_band_eV": {"HSE06": 1.04, "PBE0": 1.41, "r2SCAN": 0.1, "r2SCAN_in_the_large_cell": 0.08}, "below_conduction_band_in_HSE06_eV": 6.2}, {"transition": "(+1/0)", "above_valence_band_eV": {"HSE06": 2.13, "PBE0": 2.53, "r2SCAN": 1.34, "r2SCAN_in_the_large_cell": 1.34}, "below_conduction_band_in_HSE06_eV": 5.11}, {"transition": "(0/-2)", "above_valence_band_eV": {"HSE06": 5.92, "PBE0": 6.31, "r2SCAN": 5.08, "r2SCAN_in_the_large_cell": 5.08}, "below_conduction_band_in_HSE06_eV": 1.32}], "levels_of_metastable_charges_between": [{"transition": "(+5/+4)", "above_valence_band_eV": {"HSE06": 0.75, "r2SCAN": -0.18}, "below_conduction_band_in_HSE06_eV": 6.49}, {"transition": "(+4/+3)", "above_valence_band_eV": {"HSE06": 0.21, "r2SCAN": -0.71}, "below_conduction_band_in_HSE06_eV": 7.03}, {"transition": "(0/-1)", "above_valence_band_eV": {"HSE06": 6.74, "r2SCAN": 5.83}, "below_conduction_band_in_HSE06_eV": 0.5}, {"transition": "(-1/-2)", "above_valence_band_eV": {"HSE06": 5.1, "r2SCAN": 4.33}, "below_conduction_band_in_HSE06_eV": 2.14}], "parts_alone": {"F_O": {"stable_charges_in_HSE06": [1, -1], "charge_transition_levels": [{"transition": "(+1/-1)", "above_valence_band_eV": {"HSE06": 5.47, "PBE0": 5.87, "r2SCAN": 4.65, "r2SCAN_in_the_large_cell": 4.65}, "below_conduction_band_in_HSE06_eV": 1.77}], "levels_of_metastable_charges_between": [{"transition": "(+1/0)", "above_valence_band_eV": {"HSE06": 6.21, "r2SCAN": 5.32}, "below_conduction_band_in_HSE06_eV": 1.03}, {"transition": "(0/-1)", "above_valence_band_eV": {"HSE06": 4.73, "r2SCAN": 3.98}, "below_conduction_band_in_HSE06_eV": 2.51}]}, "N_O": {"stable_charges_in_HSE06": [5, 2, 1, 0, -1], "charge_transition_levels": [{"transition": "(+5/+2)", "above_valence_band_eV": {"HSE06": 0.94, "PBE0": 1.32}, "below_conduction_band_in_HSE06_eV": 6.3}, {"transition": "(+2/+1)", "above_valence_band_eV": {"HSE06": 1.12, "PBE0": 1.51, "r2SCAN": 0.16, "r2SCAN_in_the_large_cell": 0.14}, "below_conduction_band_in_HSE06_eV": 6.12}, {"transition": "(+1/0)", "above_valence_band_eV": {"HSE06": 1.39, "PBE0": 1.77, "r2SCAN": 0.56, "r2SCAN_in_the_large_cell": 0.55}, "below_conduction_band_in_HSE06_eV": 5.85}, {"transition": "(0/-1)", "above_valence_band_eV": {"HSE06": 2.6, "PBE0": 3.0, "r2SCAN": 1.8, "r2SCAN_in_the_large_cell": 1.8}, "below_conduction_band_in_HSE06_eV": 4.64}], "levels_of_metastable_charges_between": [{"transition": "(+5/+4)", "above_valence_band_eV": {"HSE06": 0.95, "PBE0": 1.32}, "below_conduction_band_in_HSE06_eV": 6.29}, {"transition": "(+4/+3)", "above_valence_band_eV": {"HSE06": 1.27, "PBE0": 1.65, "r2SCAN": 0.28, "r2SCAN_in_the_large_cell": 0.29}, "below_conduction_band_in_HSE06_eV": 5.97}, {"transition": "(+3/+2)", "above_valence_band_eV": {"HSE06": 0.61, "PBE0": 1.0, "r2SCAN": -0.26, "r2SCAN_in_the_large_cell": -0.26}, "below_conduction_band_in_HSE06_eV": 6.63}]}}, "states": [{"method": "HSE06", "charge": 6, "stable_for_fermi_levels_eV": null, "net_spin_μB": 0, "structure": "One F lies 0.39 Å from a 3-fold site of O, with 1 Si at 1.61 Å and 1 Hf at 2.38 Å. One N lies between the sites, with 3 O at 1.41 to 1.42 Å and 2 Hf at 2.90 Å. A 3-fold site of O is empty, 2.43 Å from the F and 1.68 Å from the N. Those two atoms are 3.04 Å apart. Of the host's other atoms, these have drawn together: Si–O from 3.30 to 1.64 Å.", "energy_eV": {"HSE06": -60.415}, "of_which_Kumagai_Oba_correction_eV": 4.691}, {"method": "HSE06", "charge": 5, "stable_for_fermi_levels_eV": [0.0, 0.48], "net_spin_μB": 1, "structure": "One F lies 0.36 Å from a 3-fold site of O, with 1 Si at 1.61 Å and 2 Hf at 2.40 to 2.75 Å. One N lies between the sites, with 2 O at 1.36 to 1.37 Å. A 3-fold site of O is empty, 2.43 Å from the F and 1.59 Å from the N. Those two atoms are 3.04 Å apart. Of the host's other atoms, these have drawn together: Si–O from 3.30 to 1.64 Å. Its largest moments, in μB, are 0.72 on N and 0.10 on O.", "energy_eV": {"HSE06": -60.522}, "of_which_Kumagai_Oba_correction_eV": 3.253, "nearest_atoms": ["F -0.61 1.28 1.03", "N 0.25 -1.36 -0.18", "O 0.36 -2.72 -0.33", "O -0.59 -1.20 0.90", "Si -1.64 0.11 0.63", "Hf 2.64 0.08 -1.24", "O 1.20 0.06 -3.01", "Hf -0.83 3.58 1.70", "O -2.07 0.12 -0.86", "O -2.46 0.03 2.04", "Hf -0.95 0.12 -2.92", "O 2.56 -1.15 0.67", "Si -1.02 -3.15 -1.37", "O -1.00 -1.93 -2.40", "O 0.36 3.43 -0.18", "O -0.84 2.16 3.57", "O 2.35 1.25 0.61", "O -0.80 2.10 -2.29", "Hf -0.65 0.11 3.51", "O -2.03 3.32 -0.16", "O 2.54 -1.98 -1.65", "O 1.21 0.06 2.77", "O -2.03 -3.23 -0.14"], "next_state_found": {"method": "HSE06", "higher_by_eV": {"HSE06": 0.03}, "net_spin_μB": 1, "structure": "One F lies 0.37 Å from a 3-fold site of O, with 1 Si at 1.65 Å and 2 Hf at 2.36 to 2.69 Å. One N lies between the sites, with 2 O at 1.34 to 1.37 Å and 2 Hf at 2.38 to 2.86 Å. A 3-fold site of O is empty, 2.42 Å from the F and 1.61 Å from the N. Those two atoms are 3.86 Å apart. Of the host's other atoms, these have drawn together: O–Si from 3.30 to 1.69 Å. Its largest moments, in μB, are 0.70 on N and 0.12 on O."}}, {"method": "HSE06", "charge": 4, "stable_for_fermi_levels_eV": null, "net_spin_μB": 0, "structure": "One O lies between the sites, with 1 N at 1.21 Å, 2 Hf at 2.33 to 2.76 Å, 6 O at 2.46 to 2.95 Å and 2 Si at 2.60 to 2.80 Å. One N lies 0.66 Å from a 3-fold site of O, with 1 O at 1.21 Å, 1 Si at 1.85 Å and 1 Hf at 2.25 Å. One F lies on a 3-fold site of O, with 1 Si at 1.68 Å and 2 Hf at 2.31 to 2.67 Å. A 3-fold site of O is empty, 1.15 Å from the O, 2.26 Å from the N and 4.27 Å from the F. Of the host's other atoms, these have drawn together: Si–O from 3.30 to 1.74 Å. Of the host's other atoms, these have drawn apart: O–Hf from 2.26 to 3.12 Å.", "energy_eV": {"HSE06": -59.776}, "of_which_Kumagai_Oba_correction_eV": 1.972}, {"method": "HSE06", "charge": 3, "stable_for_fermi_levels_eV": [0.48, 0.74], "net_spin_μB": 1, "structure": "One N lies 0.90 Å from a 3-fold site of O, with 1 O at 1.40 Å, 1 Si at 1.85 Å and 1 Hf at 2.19 Å. One F lies on a 3-fold site of O, with 1 Si at 1.68 Å and 2 Hf at 2.38 to 2.58 Å. Those two atoms are 2.76 Å apart. Its largest moments, in μB, are 0.79 on N.", "energy_eV": {"HSE06": -59.563}, "of_which_Kumagai_Oba_correction_eV": 1.179, "nearest_atoms": ["N 0.79 0.82 -0.78", "F -0.79 -0.82 0.78", "O -0.19 0.22 -1.57", "Si -0.76 -2.16 1.79", "Si 2.50 1.16 -1.41", "Hf -0.94 1.51 0.37", "O -0.75 -3.24 0.61", "O -0.80 2.54 -1.64", "Si -0.67 1.43 -2.80", "Hf -0.72 -2.26 -1.37", "O 2.65 -0.01 -2.47", "O -1.97 -2.06 2.80", "O 0.47 -2.06 2.79", "O 0.44 1.27 2.05", "O 3.43 1.22 -0.12", "O -2.75 -1.98 -0.82", "O -1.98 1.29 2.18", "O 2.47 2.44 -2.35", "O 1.28 -1.99 -0.82"], "next_state_found": {"method": "HSE06", "higher_by_eV": {"HSE06": 0.02}, "net_spin_μB": 1, "structure": "One F lies on a 3-fold site of O, with 1 Si at 1.68 Å and 2 Hf at 2.33 to 2.52 Å. One N lies 0.95 Å from a 3-fold site of O, with 1 O at 1.40 Å, 1 Si at 1.83 Å and 1 Hf at 2.19 Å. Those two atoms are 3.07 Å apart. Its largest moments, in μB, are 0.79 on N."}}, {"method": "HSE06", "charge": 2, "stable_for_fermi_levels_eV": [0.74, 1.04], "net_spin_μB": 0, "structure": "One N lies 0.50 Å from a 3-fold site of O, with 1 O at 1.51 Å, 1 Si at 1.76 Å and 2 Hf at 2.27 to 2.31 Å. One F lies on a 3-fold site of O, with 1 Si at 1.66 Å and 2 Hf at 2.26 to 2.60 Å. Those two atoms are 2.93 Å apart. Of the host's other atoms, these have drawn apart: O–Hf from 2.26 to 3.22 Å.", "energy_eV": {"HSE06": -58.826}, "of_which_Kumagai_Oba_correction_eV": 0.518, "nearest_atoms": ["N -1.10 -0.39 0.89", "F 1.10 0.39 -0.89", "O -1.72 0.73 1.68", "Si 1.02 -0.97 -1.83", "Si -2.34 -0.80 -0.29", "Hf 1.10 2.58 -0.31", "Hf 1.06 -0.90 1.37", "Hf -2.29 -1.03 2.76", "O 0.93 -1.98 -0.59", "O -3.52 -0.95 0.80", "O -0.15 -0.93 3.17", "O 1.08 1.22 1.56", "O 2.26 -0.94 -2.83", "O -0.19 -0.86 -2.85", "O 2.27 2.45 -2.18", "O -0.13 2.42 -2.22", "O -2.36 0.36 -1.42", "Si -2.12 2.29 1.08", "O 3.09 -0.84 0.79", "O -2.16 -2.06 -1.29"], "next_state_found": {"method": "HSE06", "higher_by_eV": {"HSE06": 0.2}, "net_spin_μB": 2, "structure": "One N lies 0.30 Å from a 3-fold site of O, with 1 Si at 1.77 Å and 2 Hf at 2.21 to 2.71 Å. One F lies on a 3-fold site of O, with 1 Si at 1.67 Å and 2 Hf at 2.30 to 2.55 Å. Those two atoms are 3.11 Å apart. Its largest moments, in μB, are 1.65 on N."}}, {"method": "HSE06", "charge": 1, "stable_for_fermi_levels_eV": [1.04, 2.13], "net_spin_μB": 1, "structure": "One F lies on a 3-fold site of O, with 1 Si at 1.65 Å and 2 Hf at 2.32 to 2.61 Å. One N lies on a 3-fold site of O, with 1 Si at 1.74 Å and 2 Hf at 2.19 to 2.28 Å. Those two atoms are 2.59 Å apart. Its largest moments, in μB, are 0.86 on N.", "energy_eV": {"HSE06": -57.79}, "of_which_Kumagai_Oba_correction_eV": 0.134, "nearest_atoms": ["F 0.00 -0.42 -1.22", "N 0.00 0.42 1.22", "Si 0.00 -1.78 -2.16", "Si 0.00 1.70 2.40", "Hf 0.00 -1.76 1.02", "Hf 0.00 1.81 -0.59", "O 0.00 -2.83 -0.95", "O 0.00 2.92 1.34", "O 1.23 -1.69 -3.16", "O -1.22 -1.69 -3.16", "O -1.20 1.67 -2.47", "O 1.20 1.67 -2.47", "O -2.06 1.65 -0.15", "O 2.06 1.65 -0.15", "O 1.21 1.67 3.48", "O -1.22 1.67 3.48", "O 2.03 -1.61 0.48", "O -2.03 -1.61 0.48", "O 1.21 -1.68 2.84", "O -1.21 -1.68 2.84"], "next_state_found": {"method": "HSE06", "higher_by_eV": {"HSE06": 0.13}, "net_spin_μB": 1, "structure": "One F lies on a 3-fold site of O, with 1 Si at 1.66 Å and 2 Hf at 2.24 to 2.65 Å. One N lies on a 3-fold site of O, with 1 Si at 1.68 Å and 2 Hf at 2.22 to 2.26 Å. Those two atoms are 2.49 Å apart. Its largest moments, in μB, are 0.85 on N."}}, {"method": "HSE06", "charge": 0, "stable_for_fermi_levels_eV": [2.13, 5.92], "net_spin_μB": 0, "structure": "One F lies on a 3-fold site of O, with 1 Si at 1.71 Å and 2 Hf at 2.22 to 2.61 Å. One N lies on a 3-fold site of O, with 1 Si at 1.62 Å and 2 Hf at 2.07 to 2.13 Å. Those two atoms are 2.50 Å apart.", "energy_eV": {"HSE06": -55.66}, "of_which_Kumagai_Oba_correction_eV": 0, "nearest_atoms": ["F 0.00 1.24 -0.17", "N 0.00 -1.24 0.17", "Si 0.00 -0.21 -1.07", "Hf 0.00 -3.29 0.49", "Hf 0.00 -0.18 2.02", "Hf 0.00 3.36 0.48", "O 0.00 -2.18 2.48", "O 0.00 2.00 2.29", "O 1.21 -0.05 -2.13", "O -1.21 -0.05 -2.13", "O -1.20 3.27 -1.42", "O 1.21 3.27 -1.42", "O -2.08 0.01 1.58", "O 2.08 0.01 1.58", "O -1.22 -3.36 -1.44", "O 1.22 -3.36 -1.44"], "next_state_found": {"method": "HSE06", "higher_by_eV": {"HSE06": 0.19}, "net_spin_μB": 0, "structure": "One F lies on a 3-fold site of O, with 1 Si at 1.72 Å and 2 Hf at 2.27 to 2.46 Å. One N lies on a 3-fold site of O, with 1 Si at 1.61 Å and 2 Hf at 2.04 to 2.16 Å. Those two atoms are 2.76 Å apart."}}, {"method": "HSE06", "charge": -1, "stable_for_fermi_levels_eV": null, "net_spin_μB": 1, "structure": "One F lies on a 3-fold site of O, with 2 Hf at 2.05 to 2.29 Å, 1 O at 2.40 Å, 1 N at 2.55 Å and 1 Si at 2.57 Å. One N lies on a 3-fold site of O, with 1 Si at 1.63 Å and 2 Hf at 2.06 to 2.08 Å. Those two atoms are 2.55 Å apart. Of the host's other atoms, these have drawn together: Si–Si from 3.61 to 2.64 Å. Its largest moments, in μB, are 0.40 on Si.", "energy_eV": {"HSE06": -48.924}, "of_which_Kumagai_Oba_correction_eV": 0.134}, {"method": "HSE06", "charge": -2, "stable_for_fermi_levels_eV": [5.92, 7.24], "net_spin_μB": 0, "structure": "One Si lies between the sites, with 3 O at 1.64 to 1.66 Å and 1 Si at 2.31 Å. One F lies on a 3-fold site of O, with 2 Hf at 2.08 to 2.18 Å and 2 O at 2.39 to 2.45 Å. One N lies on a 3-fold site of O, with 1 Si at 1.65 Å and 2 Hf at 2.02 to 2.13 Å. A 4-fold site of Si is empty, 1.03 Å from the Si, 1.74 Å from the F and 3.52 Å from the N.", "energy_eV": {"HSE06": -43.828}, "of_which_Kumagai_Oba_correction_eV": 0.496, "nearest_atoms": ["Si 0.29 -1.84 -0.53", "F 0.35 0.36 1.09", "N -0.93 2.39 -0.46", "O 0.28 -2.09 1.09", "Si 0.27 2.37 -1.58", "O 1.50 -0.96 -1.24", "O -0.92 -0.96 -1.24", "Hf -2.92 2.39 -0.09", "Hf 0.23 2.42 1.33", "Hf 0.29 -0.89 2.88", "Si 0.29 -3.94 -1.50", "O 0.26 1.17 3.34", "O 1.55 2.38 -0.56", "O -1.81 2.41 1.88", "O 0.28 -2.96 -2.89", "O 2.37 -0.89 2.48", "O -1.79 -0.86 2.48", "Hf 0.29 -0.86 -3.18", "O 0.32 3.60 -2.69", "O 0.32 1.20 -2.73", "O -0.97 -4.42 -0.47", "O 1.55 -4.41 -0.47", "O 0.33 4.51 1.00", "O -3.02 1.16 -2.04", "O -3.03 3.61 -2.03", "O 2.36 2.39 1.79"], "next_state_found": {"method": "HSE06", "higher_by_eV": {"HSE06": 0.08}, "net_spin_μB": 0, "structure": "One Si lies between the sites, with 3 O at 1.63 to 1.66 Å and 1 Si at 2.31 Å. One F lies on a 3-fold site of O, with 2 Hf at 2.04 to 2.26 Å and 2 O at 2.41 to 2.51 Å. One N lies on a 3-fold site of O, with 1 Si at 1.64 Å and 2 Hf at 2.02 to 2.13 Å. A 4-fold site of Si is empty, 1.04 Å from the Si, 1.74 Å from the F and 3.34 Å from the N."}}, {"method": "HSE06", "charge": -3, "stable_for_fermi_levels_eV": null, "net_spin_μB": 1, "structure": "One F lies between the sites, with 2 Hf at 2.07 to 2.22 Å, 5 O at 2.20 to 2.68 Å and 2 Si at 2.32 to 2.43 Å. One N lies on a 3-fold site of O, with 1 Si at 1.64 Å and 2 Hf at 2.06 to 2.09 Å. A 3-fold site of O is empty, 1.39 Å from the F and 2.90 Å from the N. Those two atoms are 3.72 Å apart. Of the host's other atoms, these have drawn together: Si–Hf from 3.61 to 2.82 Å. Its largest moments, in μB, are 0.41 on Hf and 0.18 on Hf.", "energy_eV": {"HSE06": -35.885}, "of_which_Kumagai_Oba_correction_eV": 1.107}, {"method": "HSE06", "charge": -4, "stable_for_fermi_levels_eV": null, "net_spin_μB": 0, "structure": "One F lies between the sites, with 2 Hf at 2.10 to 2.30 Å, 2 Si at 2.17 to 2.30 Å and 5 O at 2.20 to 2.63 Å. One N lies on a 3-fold site of O, with 1 Si at 1.64 Å and 2 Hf at 2.06 Å. A 3-fold site of O is empty, 1.40 Å from the F and 2.96 Å from the N. Those two atoms are 3.88 Å apart. Of the host's other atoms, these have drawn together: Si–Hf from 3.61 to 2.62 Å. Of the host's other atoms, these have drawn apart: O–Hf from 2.26 to 3.03 Å.", "energy_eV": {"HSE06": -28.767}, "of_which_Kumagai_Oba_correction_eV": 1.975}, {"method": "HSE06", "charge": -5, "stable_for_fermi_levels_eV": null, "net_spin_μB": 1, "structure": "One F lies between the sites, with 2 Hf at 2.14 to 2.15 Å, 5 O at 2.21 to 2.52 Å and 1 Si at 2.57 Å. One N lies on a 3-fold site of O, with 1 Si at 1.65 Å and 2 Hf at 2.03 to 2.15 Å. A 3-fold site of O is empty, 4.85 Å from the F and 2.49 Å from the N. Those two atoms are 2.85 Å apart. Of the host's other atoms, these have drawn together: Si–Hf from 3.61 to 2.53 Å. Of the host's other atoms, these have drawn apart: O–Hf from 2.26 to 2.96 Å. Its largest moments, in μB, are 0.36 on Hf and 0.25 on Si.", "energy_eV": {"HSE06": -20.823}, "of_which_Kumagai_Oba_correction_eV": 3.019}, {"method": "HSE06", "charge": -6, "stable_for_fermi_levels_eV": null, "net_spin_μB": 0, "structure": "One F lies between the sites, with 2 Hf at 2.13 to 2.15 Å, 5 O at 2.22 to 2.53 Å and 1 Si at 2.59 Å. One N lies on a 3-fold site of O, with 1 Si at 1.65 Å and 2 Hf at 2.04 to 2.15 Å. A 3-fold site of O is empty, 4.81 Å from the F and 2.45 Å from the N. Those two atoms are 2.85 Å apart. Of the host's other atoms, these have drawn together: Hf–Hf from 3.61 to 2.99 Å and Si–Hf from 3.61 to 2.47 Å.", "energy_eV": {"HSE06": -13.108}, "of_which_Kumagai_Oba_correction_eV": 4.324}], "search": {"charges_tried": [-6, -5, -4, -3, -2, -1, 0, 1, 2, 3, 4, 5, 6, 7, 8], "r2SCAN_relaxations_in_the_small_cell": 891, "r2SCAN_relaxations_in_the_main_cell": 125, "HSE06_relaxations": 63}, "host_crystal": {"lattice": "relaxed in r²SCAN", "primitive_cell_Å": ["3.2908 3.2908 2.9857", "-3.2908 -3.2908 2.9857", "3.2908 -3.2908 -2.9857"], "atoms_Å": ["Hf 0.0000 -1.6454 0.7464", "Hf 3.2908 -1.6454 2.2393", "Si 3.2908 -1.6454 -0.7464", "Si 0.0000 -1.6454 3.7321", "O 3.2908 -2.8605 -1.8219", "O 0.0000 -0.4302 4.8076", "O 1.2151 -1.6454 2.6566", "O 2.0756 -1.6454 0.3291", "O 0.0000 -3.7210 1.1637", "O 3.2908 0.4302 1.8219", "O -1.2151 -1.6454 2.6566", "O 4.5059 -1.6454 0.3291"], "static_permittivity_in_r2SCAN_xx_yy_zz": [11.6, 11.6, 11.6], "supercells": {"small": {"atoms": 96, "nearest_image_Å": 11.1}, "main": {"atoms": 180, "nearest_image_Å": 13.7, "matrix": [[3, 1, 1], [-1, 0, 2], [-2, -3, -2]], "k_point": [0.23, -0.23, 0.25]}, "large": {"atoms": 360, "nearest_image_Å": 15.9}}}, "notes_on_the_results": {"notes_with_values_in_HSE06_unless_they_name_another_method": ["F_O–N_O(+5) has a charge correction of 3.3 eV, so its energy is less sure.", "F_O–N_O(+5) fits a point charge poorly, so its correction may be off by 0.2 eV, by a rough estimate.", "F_O–N_O(-2) has more of the host's atoms off their sites than at 0, so its further carriers may be held by the rearranged host as much as by the defect.", "F_O–N_O(+5) has a state in which atoms of the host have joined or left their sites, which isn't counted, whether the host or a guest holds the further holes. It would lie under the less positive charges for a Fermi level below 0.96 eV. The state that is given lies 1.19 eV above it.", "F_O–N_O(+6) has a state in which atoms of the host have joined or left their sites, which isn't counted, whether the host or a guest holds the further holes. It would lie under the less positive charges for a Fermi level below 0.87 eV.", "F_O–N_O(+8) has a state in which atoms of the host have joined or left their sites, which isn't counted, whether the host or a guest holds the further holes. It would lie under the less positive charges for a Fermi level below 0.30 eV.", "F_O(-1) has more of the host's atoms off their sites than at +1, so its further carriers may be held by the rearranged host as much as by the defect.", "As the cell gives it, F_O would also take the charge -3 within 0.3 eV of the conduction band. That isn't counted, as those electrons may be the host's own, and so may those of any level as near to that band.", "N_O(+5) has a charge correction of 3.1 eV, so its energy is less sure.", "N_O(+5) fits a point charge poorly, so its correction may be off by 0.2 eV, by a rough estimate.", "N_O(+1) has another spin within 0.1 eV, so its spin is undecided.", "As the cell gives it, N_O would also take the charge -3 within 0.3 eV of the conduction band. That isn't counted, as those electrons may be the host's own, and so may those of any level as near to that band.", "N_O(+3) has a state in which atoms of the host have joined or left their sites, which isn't counted, whether the host or a guest holds the further holes. It would lie under the less positive charges for a Fermi level below 1.42 eV.", "N_O(+4) has a state in which atoms of the host have joined or left their sites, which isn't counted, whether the host or a guest holds the further holes. It would lie under the less positive charges for a Fermi level below 1.50 eV.", "N_O(+5) has a state in which atoms of the host have joined or left their sites, which isn't counted, whether the host or a guest holds the further holes. It would lie under the less positive charges for a Fermi level below 1.27 eV. The state that is given lies 1.14 eV above it."]}, "run_times": ["search of many r²SCAN relaxations, four at a time, in the small cell, 18 runs (96 atoms): 972 to 3,109 s each on 16 vCPUs (AMD EPYC, Intel Xeon).", "r²SCAN relaxation, in the main cell, 134 runs: 76 to 593 s each on 8 vCPUs (AMD EPYC, Intel Xeon).", "HSE06 band edges, in the primitive cell (12 atoms): 20 s on 32 vCPUs (AMD EPYC).", "r²SCAN band edges, in the primitive cell, 2 runs (12 atoms): 6 to 15 s each on 32 vCPUs (AMD EPYC).", "HSE06 relaxation, in the main cell, 64 runs: 7 to 29 s each on one H100.", "r²SCAN relaxation, in the large cell, 8 runs: 5 to 15 s each on one H100.", "PBE0 relaxation, in the main cell, 8 runs: 7 to 11 s each on one H100.", "PBE0 band edges, in the primitive cell (12 atoms): 15 s on 32 vCPUs (AMD EPYC)."]}